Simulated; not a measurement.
{"formula": "Cs3Mg2CdCl9", "space_group": "P-3m1", "property": "orbital make-up of the electronic states", "method": {"name": "r²SCAN+rVV10, with Löwdin's projections of the states", "program": "our DFT code", "known_error": "In our tests on 61 crystals, our DFT code and VASP agreed within 0.05 eV on a centre and 1 point on a share nine times in ten, but another choice of orbitals often changes a share by 10 to 60% of itself, and typically moves a centre by 0.1 eV, or by 0.3 for an early metal's d and 0.7 for a metal's p."}, "notes": ["Our DFT code projects the states on free atoms' orbitals, made orthogonal by Löwdin's method, and our own script averages over energy, so counts and shares are approximate.", "A shell's centre is the mean energy of the middle 80% of its filled states, over all its element's atoms, and its marks are the means around their 10% and 90% points. Its count includes its share of the bonds, so a formally empty shell has one too.", "In our tests against measurement (in arXiv:1505.05245 and arXiv:2007.11150), r²SCAN put the d states of Zn and Cd 1.6 to 3.2 eV too high.", "Energies are from the valence-band top, and states are counted down to −17 eV. A shell may have gaps between its marks, so its centre is a mean and needn't be a level. Weight in a distant band can pull a mark far out, and the centre too.", "The shares of the highest filled and the lowest empty state are means over any states that are degenerate with them. Those within 0.3 eV can differ, since a flatter band nearby can outweigh that state.", "The empty d shell of Cs isn't projected on, so the other atoms' shares take in part of that weight.", "These states are calculated without spin–orbit coupling, which would split Cs 5p.", "The remaining notes are on the crystal's structure and ground state.", "The gap of a halide in r²SCAN+rVV10 is typically 25 to 35% too narrow, by our tests."], "caution": "Some of these results are doubtful; see the notes after them.", "structure": {"cell": {"a": 7.208, "c": 8.835}, "sites": [["Cs", "1a", 0, 0, 0], ["Cs", "2d", "1/3", "2/3", 0.335], ["Mg", "2d", "1/3", "2/3", 0.8395], ["Cd", "1b", 0, 0, 0.5], ["Cl", "3e", 0.5, 0, 0], ["Cl", "6i", 0.1706, 0.8294, 0.6725]], "relaxed_in": "r²SCAN+rVV10", "starting_structure": "a calculated one from the Alexandria database"}, "values": {"filled_shells": {"Cs 5p": {"electrons_per_atom": 6.0, "centre_eV": -5.64, "lower_mark_eV": -5.8, "upper_mark_eV": -5.1}, "Cd 4d": {"electrons_per_atom": 10.0, "centre_eV": -6.65, "lower_mark_eV": -6.8, "upper_mark_eV": -6.1}, "Cl 3p": {"electrons_per_atom": 5.8, "centre_eV": -1.2, "lower_mark_eV": -3.0, "upper_mark_eV": -0.3}}, "shares_within_0.3_eV_of_the_valence_band_top_percent": {"Cl 3p": 98, "Cd 4d": 1, "the rest": 1}, "shares_within_0.3_eV_of_the_conduction_band_bottom_percent": {"Cl 3p": 8, "the rest": 92}, "shares_of_the_highest_filled_state_percent": {"Cl 3p": 100}, "shares_of_the_lowest_empty_state_percent": {"Cl 3p": 5, "the rest": 95}}, "ground_state": {"method": "r²SCAN+rVV10", "program": "our DFT code", "energy_above_hull_meV_per_atom": 9, "magnetic_order": "none"}, "notes_on_the_results": {"notes": ["The highest energy at which Cs 5p holds most of the states is −5.52 eV, and the next band begins 1.00 eV above that.", "The rest of the states lies in shells that aren't named, such as most elements' outer s, or in no orbital, as between the atoms. At the conduction-band bottom it is so large that the named shells are a poor description. Most metals' empty p shells aren't projected on, so their neighbours' counts and shares take in part of that weight."]}, "run_times": {"this_property": ["Our DFT code, r²SCAN+rVV10 single point with density of states (15 atoms, 48 k-points, 567-point k-mesh for the density of states): 23 s on 16 vCPUs (Intel Xeon)."]}}